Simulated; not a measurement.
{"formula": "ScCrS3", "space_group": "R-3", "property": "relaxed structure and formation energy", "method": {"name": "r²SCAN", "program": "dft", "known_error": "On compounds other than oxides and halides in our tests, it missed measured formation enthalpies by 0.06 eV per atom and volumes by 1.6% on average. Its competing phases and elements may have used any of our builds. Put on one zero, their energies agreed within 0.13 meV per atom in nine of ten, but about one magnetic run in fifty ended in another state."}, "notes": ["A learned potential took the relaxation's first steps, and DFT finished it. No distortion of lower symmetry was looked for, except any that an order of spins or orbitals brings, so the crystal may be unstable against one.", "The hull is built from a list of measured and predicted phases of these elements, in the same method. Most of those were relaxed by a learned potential and then loosely by DFT, which in a few left the potential's cell as it was.", "In our tests the cohesive energies of 22 transition metals missed by 0.4 eV per atom on average, and a compound carries its elements' errors in proportion.", "Our list of phases has no other structure of this formula, so none was compared.", "r²SCAN can choose the wrong magnetic order, or give one to a crystal that really has none."], "caution": "Some of these results are doubtful; see the notes after them.", "values": {"formation_energy_eV_per_atom": -1.564, "energy_above_hull_meV_per_atom": 61, "cohesive_energy_eV_per_atom": 4.84, "band_gap_eV": 1.17, "gap_is_direct": false, "least_direct_gap_eV": 1.32, "density_g_per_cm3": 3.36, "volume_Å3_per_atom": 19.08, "magnetic_order": "ferromagnetic", "kind_of_order_is_decided_in_this_method": false, "net_moment_μB_per_formula_unit": 3.0, "dimensions_of_bonding": 3, "is_polar": false, "nearest_neighbours_Å": {"Cr–S": 2.42, "Sc–S": 2.55}, "neighbours": {"Sc": "6 S (3 at 2.55 and 3 at 2.60 Å) [ScS₆ octahedron, angles 80 to 99°]", "Cr": "6 S (3 at 2.42 and 3 at 2.43 Å) [CrS₆ octahedron, angles 83 to 97°]", "S": "2 Cr at 2.42 and 2.43 Å and 2 Sc at 2.55 and 2.60 Å"}, "shortest_distances_of_other_pairs_Å": {"Sc–Cr": 3.2, "Cr–Cr": 3.62, "Sc–Sc": 3.64}, "lowest_mixture_of_other_formulas": [{"formula": "ScCr3S6", "space_group": "C2/m", "share_of_atoms": 0.667, "formation_energy_eV_per_atom": -1.339, "structure_is_from": "our own calculations"}, {"formula": "Sc2S3", "space_group": "Fddd", "share_of_atoms": 0.333, "formation_energy_eV_per_atom": -2.197, "structure_is_from": "the Materials Project"}], "energy_above_that_mixture_meV_per_atom": 61}, "structure": {"cell": {"a": 6.248, "c": 16.925}, "sites": [["Sc", "6c", 0, 0, 0.1516], ["Cr", "6c", 0, 0, 0.3406], ["S", "18f", 0.0159, 0.3644, 0.921]], "relaxed_in": "r²SCAN", "before_relaxation": {"source": "a calculated one from the Alexandria database", "space_group": "R-3", "cell": {"a": 6.255, "c": 16.877}, "sites": [["Sc", "6c", 0, 0, 0.1526], ["Cr", "6c", 0, 0, 0.3399], ["S", "18f", 0.014, 0.3637, 0.9214]]}}, "notes_on_the_results": {"notes": ["Through its 6 S, Sc shares a face with 1 Cr, edges with 3 Sc, and corners with 9 Cr. Through its 6 S, Cr shares a face with 1 Sc, edges with 3 Cr, and corners with 9 Sc.", "The formation energy is relative to hcp Sc (ferromagnetic in r²SCAN, unlike the real metal; the moments lower that metal by about 40 meV per Sc atom), antiferromagnetic bcc Cr and orthorhombic S₈.", "The magnetic order is undecided, since the lowest states are too close to rank with confidence.", "The gap depends on the order: in r²SCAN and on the same k-points, another state, with opposed spins and no net moment, has a gap that is 0.22 eV wider.", "The band gap is indirect, from a point near k = (0.17, 0.17, 0.5) to the zone-boundary point k = (0, 0.5, 1). Both edges of the gap belong to the majority spin. The least direct gap within one spin lies at a point near k = (0.04, 0.21, 0.73). Here k is in the reciprocal axes of the conventional cell.", "Without a U, the gap in r²SCAN of a compound with moments on an open d shell can be several times too narrow."]}, "run_times": {"relaxation_and_ground_state": ["The learned potential PET-OMat, first guess at the structure, which DFT may not use (10 atoms): 13 s on 4 vCPUs (AMD EPYC).", "r²SCAN single point, 7 runs: from 7 s (10 atoms, 50 k-points, light settings) to 13 s (20 atoms, 25 k-points, spin-polarised, light settings) on 4 vCPUs (AMD EPYC), summing to 77 s.", "r²SCAN single point, 7 runs (spin-polarised): from 8 s (20 atoms, 108 k-points) to 20 s (20 atoms, 32 k-points, light settings) on 16 vCPUs, summing to 84 s.", "r²SCAN relaxation (10 atoms, 4×4×4 k-mesh, spin-polarised, 5 steps): 11 s on 16 vCPUs (AMD EPYC).", "r²SCAN single point with band energies, 2 runs (10 atoms, 6×6×6 k-mesh, spin-polarised): 13 s (bands at 63 k-points) and 15 s (bands at 70 k-points) on 16 vCPUs (AMD EPYC).", "Together these used 39 vCPU-minutes."]}}